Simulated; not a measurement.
{"formula": "Sr2Au3GaGe4", "space_group": "P-4m2", "property": "orbital make-up of the electronic states", "method": {"name": "r²SCAN, with Löwdin's projections of the states", "program": "our DFT code", "known_error": "In our tests on 61 crystals, our DFT code and VASP agreed within 0.05 eV on a centre and 1 point on a share nine times in ten, but another choice of orbitals often changes a share by 10 to 60% of itself, and typically moves a centre by 0.1 eV, or by 0.3 for an early metal's d and 0.7 for a metal's p."}, "notes": ["Our DFT code projects the states on free atoms' orbitals, made orthogonal by Löwdin's method, and our own script averages over energy, so counts and shares are approximate.", "A shell's centre is the mean energy of the middle 80% of its filled states, over all its element's atoms, and its marks are the means around their 10% and 90% points. Its count includes its share of the bonds, so a formally empty shell has one too.", "Energies are from the Fermi level, and states are counted down to −12 eV, or −17 for Ga 4s, Ga 4p, Ge 4s and Ge 4p. A shell may have gaps between its marks, so its centre is a mean and needn't be a level. Weight in a distant band can pull a mark far out, and the centre too.", "Densities of states are of both spins, and are converged to about 5%, except beside narrow peaks and in dips. Those at the Fermi level are averaged over about 0.1 eV, so beside a steep edge they take in its tail.", "The rest of the states lies in shells that aren't named, such as most elements' outer s, or in no orbital, as between the atoms. Most metals' empty p shells aren't projected on, so their neighbours' counts and shares take in part of that weight.", "The empty d shell of Sr is projected on for the shares, and not for the counts.", "The d shell of Sr is wide enough to take in part of the neighbours' states, so its weight at the Fermi level can be too high.", "These states are calculated without spin–orbit coupling, which would split Au 5d."], "values": {"filled_shells": {"Au 5d": {"electrons_per_atom": 9.6, "centre_eV": -5.24, "lower_mark_eV": -6.4, "upper_mark_eV": -3.5}, "Ga 4s": {"electrons_per_atom": 1.2, "centre_eV": -6.48, "lower_mark_eV": -10.7, "upper_mark_eV": -1.7}, "Ga 4p": {"electrons_per_atom": 2.2, "centre_eV": -4.35, "lower_mark_eV": -9.8, "upper_mark_eV": -1.1}, "Ge 4s": {"electrons_per_atom": 1.6, "centre_eV": -8.53, "lower_mark_eV": -10.9, "upper_mark_eV": -2.5}, "Ge 4p": {"electrons_per_atom": 3.1, "centre_eV": -3.31, "lower_mark_eV": -6.9, "upper_mark_eV": -0.6}}, "states_at_the_fermi_level_per_eV_per_atom": 0.25, "mean_states_per_eV_per_atom_in_ranges_from_the_fermi_level": {"−1.5 to 0 eV": 0.4, "−0.3 to 0 eV": 0.35, "0 to 0.3 eV": 0.31, "0 to 1.5 eV": 0.26}, "shares_at_the_fermi_level_percent": {"Ge 4p": 51, "Sr 4d": 15, "Au 5d": 11, "Ge 4s": 6, "Ga 4p": 5, "Ga 4s": 3, "the rest": 10}, "states_at_the_fermi_level_per_eV_per_atom_of_its_element": {"Sr 4d": 0.18, "Au 5d": 0.089, "Ga 4s": 0.072, "Ga 4p": 0.12, "Ge 4s": 0.037, "Ge 4p": 0.31}}, "structure": {"cell": {"a": 4.433, "c": 10.899}, "sites": [["Sr", "2g", 0, 0.5, 0.251], ["Au", "1a", 0, 0, 0], ["Au", "2g", 0, 0.5, 0.6327], ["Ga", "1b", 0.5, 0.5, 0], ["Ge", "1c", 0.5, 0.5, 0.5], ["Ge", "1d", 0, 0, 0.5], ["Ge", "2g", 0, 0.5, 0.8653]], "relaxed_in": "r²SCAN", "starting_structure": "a calculated one from the Alexandria database"}, "ground_state": {"method": "r²SCAN", "program": "our DFT code", "energy_above_hull_meV_per_atom": 27, "magnetic_order": "none"}, "notes_on_the_results": {"notes": ["Within 1.5 eV of the Fermi level the density of states, per eV and atom and averaged over about 0.1 eV, is highest (0.55) at the lower end of that range. Within 1.5 eV of the Fermi level it is lowest (0.20) at +1.00 eV."]}, "run_times": {"this_property": ["Our DFT code, r²SCAN single point with density of states, 2 runs (10 atoms, 256 k-points, 1,350-point k-mesh for the density of states): 36 to 41 s each on 16 vCPUs (AMD EPYC).", "Of these, the runs added for the analysis of the shells (methods run: r²SCAN) used 11 vCPU-minutes.", "Of these, the runs added for the analysis of the Fermi level (methods run: r²SCAN) used 9.6 vCPU-minutes.", "A calculation may also rest on runs that weren't added for it."]}}